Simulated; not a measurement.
{"material": "amorphous Dy₀.₈Si₀.₂O₁.₆ on InP", "family": "amorphous insulators on silicon, germanium and other cubic channels", "design": {"channel": "InP", "host": "Dy", "guest": "Si", "share": 0.2, "nitrogen": 0}, "what": "one cell of amorphous Dy₀.₈Si₀.₂O₁.₆", "formula": "Dy32O64Si8", "method": "Quenched from the melt with the learned potential PET-MAD, which also gave the vibrations, and relaxed with its cell in r²SCAN (our DFT code). The gap with vibrations is from one snapshot, so its difference from the gap at rest is noisy. A gap is at Γ. It passes over one filled level for every 20 anions, and up to as many empty ones that are spread over fewer than ten atoms. The optical permittivity is from r²SCAN in VASP.", "check_against_measurements": {"summary": "This method failed its check, against internal photoemission from one group on 12 channels and photoemission from seven groups on silicon. Between channels, a change in the insulator's conduction edge over the channel's valence edge was 0.68 eV off (root mean square), where 0.5 was allowed and predicting no change gives 0.70. A change of insulator was 0.69 eV off for electrons, against 0.64, and 0.87 for holes, against 0.92. Without silica, both were about twice as far off as predicting no change. Against internal photoemission, the conduction edges of insulators other than silica lay 0.5 eV too low on silicon, on average, and 0.5 eV too high on germanium. Barriers for holes were 0.7 eV too high on average, and Al₂O₃'s and HfO₂'s on silicon 0.9 to 2.3 eV too high. Nine of the alloy channels weren't compared, SiGe among them. The channel's gap, which the barrier for electrons subtracts, is unchecked, as are the density, the permittivity and the bonds.", "properties": {}}, "known_limit": "Where our DFT code holds a lanthanide's 4f shell in the core, it uses pslibrary's PAW files with an added f projector. That projector was set by agreement with VASP, so a repeat in VASP isn't wholly independent.", "caveats": ["The learned potential treated Dy as Y. DFT has Dy with its 4f shell in the core, so the edges leave out any 4f levels.", "By our own rule, a cell is partly crystallised if its cations' strongest Bragg peak is over half a perfect crystal's. Glassy ones have 0.15 to 0.4 of it, and some lie between.", "The hybrid's gaps of these glasses can miss those of real films by about 2 eV either way. Silica's is 9.9 eV against a measured 8.9 (Afanas'ev and Stesmans, 2000)."], "quench_ps": 13.8, "partly_crystallised": false, "density_g_cm3": 7.331, "optical_permittivity_zz": 3.547, "gap_ev": {"r2scan": 4.332, "hse06": 5.351, "dielectric_dependent_pbe0": 6.38, "dielectric_dependent_pbe0_with_vibrations": 6.143}, "cations": {"Dy": {"anions_around": 6.469, "median_bond_angstrom": 2.301}, "Si": {"anions_around": 4.0, "median_bond_angstrom": 1.632}}, "largest_force_left_ev_angstrom": 0.034, "structure_from_learned_potential": {"lattice_angstrom": [[11.372, 0.0, 0.0], [0.0, 11.372, 0.0], [0.0, 0.0, 11.372]], "sites_fractional": [["O", 0.4542, 0.3174, 0.0576], ["O", 0.4327, 0.4421, 0.4769], ["Dy", 0.2882, 0.7194, 0.7526], ["O", 0.8281, 0.6236, 0.7497], ["Dy", 0.5238, 0.1467, 0.003], ["Si", 0.2065, 0.284, 0.8902], ["O", 0.2799, 0.4471, 0.2378], ["O", 0.4964, 0.8195, 0.8369], ["Si", 0.5061, 0.7043, 0.9238], ["O", 0.5049, 0.7167, 0.0667], ["O", 0.0054, 0.7033, 0.9207], ["Si", 0.3321, 0.5433, 0.5083], ["Dy", 0.8232, 0.6895, 0.4815], ["O", 0.0149, 0.6838, 0.5257], ["O", 0.2765, 0.0326, 0.7692], ["Dy", 0.1243, 0.7851, 0.0574], ["Dy", 0.7957, 0.0253, 0.9382], ["O", 0.2545, 0.1951, 0.9905], ["Dy", 0.2024, 0.9777, 0.5697], ["O", 0.4866, 0.2621, 0.3423], ["Dy", 0.0881, 0.5147, 0.911], ["Si", 0.5277, 0.3952, 0.3731], ["Dy", 0.7943, 0.1377, 0.2138], ["Dy", 0.0775, 0.1358, 0.0658], ["O", 0.8041, 0.8452, 0.8658], ["Dy", 0.5482, 0.0948, 0.4584], ["O", 0.6394, 0.3979, 0.4626], ["O", 0.6653, 0.0521, 0.084], ["Si", 0.8367, 0.4901, 0.7001], ["O", 0.8028, 0.5931, 0.3233], ["O", 0.171, 0.5804, 0.0874], ["Si", 0.8692, 0.8515, 0.2154], ["O", 0.8782, 0.8512, 0.3619], ["Dy", 0.268, 0.9746, 0.2492], ["O", 0.7271, 0.1651, 0.549], ["O", 0.8801, 0.1822, 0.0428], ["Dy", 0.9755, 0.7633, 0.7351], ["Dy", 0.0574, 0.5023, 0.5808], ["O", 0.9534, 0.4235, 0.7487], ["O", 0.2052, 0.2517, 0.7491], ["O", 0.9737, 0.7571, 0.1826], ["Dy", 0.8195, 0.3135, 0.4563], ["Dy", 0.8422, 0.0049, 0.496], ["O", 0.6818, 0.0246, 0.3376], ["Dy", 0.4584, 0.9823, 0.7325], ["O", 0.0189, 0.0675, 0.5795], ["O", 0.9064, 0.1395, 0.3718], ["Dy", 0.4758, 0.4313, 0.9122], ["O", 0.255, 0.1535, 0.507], ["O", 0.0627, 0.2933, 0.91], ["O", 0.7338, 0.5424, 0.0873], ["O", 0.7213, 0.4135, 0.7247], ["Dy", 0.8132, 0.66, 0.9602], ["Dy", 0.011, 0.2034, 0.7187], ["O", 0.1491, 0.9241, 0.3977], ["O", 0.5205, 0.4929, 0.2723], ["O", 0.3458, 0.8521, 0.6191], ["O", 0.7397, 0.8052, 0.1697], ["O", 0.2687, 0.4117, 0.8994], ["Dy", 0.087, 0.1791, 0.415], ["O", 0.1283, 0.6095, 0.7353], ["O", 0.8504, 0.5005, 0.5574], ["O", 0.2418, 0.7754, 0.2187], ["Dy", 0.5753, 0.5045, 0.618], ["Dy", 0.3677, 0.6348, 0.2185], ["O", 0.0073, 0.3132, 0.5335], ["O", 0.8032, 0.3271, 0.2674], ["O", 0.0692, 0.5462, 0.2984], ["O", 0.0695, 0.3729, 0.1512], ["O", 0.8354, 0.8436, 0.6142], ["Dy", 0.4749, 0.7941, 0.4874], ["O", 0.4828, 0.3739, 0.7284], ["Dy", 0.0921, 0.7431, 0.3527], ["Dy", 0.6511, 0.6336, 0.2213], ["O", 0.8353, 0.1742, 0.7983], ["Dy", 0.8912, 0.4772, 0.1932], ["O", 0.4822, 0.1518, 0.633], ["Dy", 0.5674, 0.9277, 0.2146], ["O", 0.5117, 0.7471, 0.3013], ["O", 0.4385, 0.9581, 0.3794], ["O", 0.1461, 0.9659, 0.1048], ["Dy", 0.8327, 0.3258, 0.9291], ["O", 0.1836, 0.1586, 0.2452], ["O", 0.5839, 0.9224, 0.5937], ["Dy", 0.3378, 0.2822, 0.6189], ["O", 0.4265, 0.0627, 0.1542], ["O", 0.3997, 0.6124, 0.6146], ["O", 0.1257, 0.8738, 0.7189], ["O", 0.3956, 0.6187, 0.8881], ["Si", 0.1739, 0.9559, 0.8318], ["O", 0.6239, 0.6384, 0.8705], ["O", 0.6378, 0.6796, 0.5644], ["Dy", 0.3404, 0.2622, 0.1923], ["O", 0.6028, 0.0607, 0.841], ["O", 0.3, 0.6406, 0.4117], ["Dy", 0.6459, 0.2197, 0.7293], ["O", 0.0635, 0.0353, 0.8771], ["O", 0.2339, 0.847, 0.905], ["O", 0.9173, 0.4896, 0.9869], ["Si", 0.1477, 0.4824, 0.1948], ["O", 0.8932, 0.9758, 0.1491], ["O", 0.2351, 0.4507, 0.5519], ["Dy", 0.68, 0.7966, 0.7222], ["O", 0.6392, 0.2927, 0.9171]]}, "structure_after_r2scan": {"lattice_angstrom": [[11.489, -0.082, -0.127], [-0.082, 11.286, 0.264], [-0.127, 0.264, 11.273]], "sites_fractional": [["O", 0.461, 0.3179, 0.0612], ["O", 0.4382, 0.4391, 0.4926], ["Dy", 0.2849, 0.7205, 0.7513], ["O", 0.8264, 0.6226, 0.7423], ["Dy", 0.5188, 0.1489, 0.9972], ["Si", 0.2073, 0.2854, 0.8938], ["O", 0.2781, 0.4424, 0.2443], ["O", 0.5036, 0.8145, 0.835], ["Si", 0.5052, 0.6945, 0.9207], ["O", 0.5137, 0.6992, 0.0644], ["O", 0.007, 0.6978, 0.9081], ["Si", 0.342, 0.5417, 0.5215], ["Dy", 0.8171, 0.6929, 0.4761], ["O", 0.0067, 0.6951, 0.5243], ["O", 0.2806, 0.0407, 0.7575], ["Dy", 0.12, 0.7746, 0.0524], ["Dy", 0.784, 0.0232, 0.9412], ["O", 0.2606, 0.1884, 0.9889], ["Dy", 0.2015, 0.9877, 0.5592], ["O", 0.4876, 0.2637, 0.3528], ["Dy", 0.0828, 0.5091, 0.9065], ["Si", 0.5286, 0.3956, 0.3875], ["Dy", 0.7918, 0.1474, 0.2071], ["Dy", 0.0744, 0.1228, 0.0597], ["O", 0.7905, 0.8437, 0.8703], ["Dy", 0.5558, 0.0934, 0.4614], ["O", 0.6416, 0.3981, 0.4769], ["O", 0.6595, 0.0575, 0.0855], ["Si", 0.8438, 0.4896, 0.6949], ["O", 0.8084, 0.594, 0.3191], ["O", 0.1204, 0.5563, 0.1093], ["Si", 0.8657, 0.8534, 0.2071], ["O", 0.8913, 0.854, 0.3533], ["Dy", 0.2701, 0.9674, 0.2411], ["O", 0.7346, 0.1637, 0.5463], ["O", 0.8826, 0.1837, 0.041], ["Dy", 0.9838, 0.7593, 0.7161], ["Dy", 0.0621, 0.5073, 0.5592], ["O", 0.9591, 0.4245, 0.7494], ["O", 0.1967, 0.2598, 0.7516], ["O", 0.9605, 0.7543, 0.1684], ["Dy", 0.8184, 0.3189, 0.4509], ["Dy", 0.8491, 0.0108, 0.4883], ["O", 0.689, 0.0263, 0.3413], ["Dy", 0.4585, 0.979, 0.7307], ["O", 0.0209, 0.0688, 0.5728], ["O", 0.911, 0.1491, 0.3607], ["Dy", 0.4716, 0.4357, 0.9113], ["O", 0.2471, 0.1692, 0.4969], ["O", 0.0686, 0.2975, 0.9265], ["O", 0.735, 0.5552, 0.0845], ["O", 0.7315, 0.408, 0.7257], ["Dy", 0.8162, 0.6564, 0.9457], ["Dy", 0.0111, 0.1986, 0.7105], ["O", 0.1631, 0.914, 0.3939], ["O", 0.5211, 0.4959, 0.2829], ["O", 0.3443, 0.8548, 0.6166], ["O", 0.7306, 0.8153, 0.1814], ["O", 0.2687, 0.4149, 0.9039], ["Dy", 0.0868, 0.2112, 0.3895], ["O", 0.1272, 0.612, 0.725], ["O", 0.8536, 0.5038, 0.5519], ["O", 0.238, 0.763, 0.2127], ["Dy", 0.5803, 0.506, 0.6323], ["Dy", 0.3729, 0.6333, 0.226], ["O", 0.0029, 0.3187, 0.5301], ["O", 0.7867, 0.3339, 0.2601], ["O", 0.0964, 0.5531, 0.3476], ["O", 0.0528, 0.3622, 0.2423], ["O", 0.8339, 0.8453, 0.6078], ["Dy", 0.4694, 0.792, 0.4862], ["O", 0.4849, 0.3648, 0.7366], ["Dy", 0.0774, 0.7529, 0.3463], ["Dy", 0.6496, 0.6361, 0.2183], ["O", 0.8369, 0.1683, 0.7954], ["Dy", 0.8857, 0.4824, 0.1871], ["O", 0.4846, 0.1516, 0.6285], ["Dy", 0.5696, 0.9345, 0.2221], ["O", 0.5114, 0.7519, 0.2972], ["O", 0.4422, 0.9606, 0.3791], ["O", 0.1364, 0.9511, 0.105], ["Dy", 0.8328, 0.3221, 0.9177], ["O", 0.1869, 0.1495, 0.2315], ["O", 0.5808, 0.924, 0.5942], ["Dy", 0.3361, 0.2768, 0.6241], ["O", 0.4268, 0.0674, 0.1566], ["O", 0.405, 0.6087, 0.6315], ["O", 0.1297, 0.8783, 0.7148], ["O", 0.384, 0.6209, 0.8959], ["Si", 0.1801, 0.9608, 0.8249], ["O", 0.6079, 0.6155, 0.8587], ["O", 0.6356, 0.6822, 0.5575], ["Dy", 0.349, 0.2569, 0.1962], ["O", 0.6012, 0.0587, 0.8413], ["O", 0.3265, 0.6428, 0.419], ["Dy", 0.6471, 0.2178, 0.7265], ["O", 0.0741, 0.0415, 0.8677], ["O", 0.2377, 0.8511, 0.9054], ["O", 0.9127, 0.4823, 0.9857], ["Si", 0.1407, 0.4771, 0.2351], ["O", 0.8884, 0.9787, 0.1352], ["O", 0.2402, 0.4514, 0.5604], ["Dy", 0.6804, 0.7984, 0.7144], ["O", 0.6442, 0.2854, 0.9179]]}, "run_times": ["r²SCAN and HSE06 on the channel's crystal in our DFT code (8 atoms): 28 s on 16 vCPUs (AMD EPYC).", "melt, quench and vibrations of the glass with PET-MAD, 6 runs (104 atoms): 2,718 to 3,386 s each on 4 vCPUs (AMD EPYC).", "r²SCAN relaxation of the glass in our DFT code, 6 runs (104 atoms): 102 to 587 s each on 16 vCPUs (AMD EPYC, Intel Xeon).", "levels of the glass in our DFT code, once with HSE06 and twice with dielectric-dependent PBE0, 6 runs (104 atoms): 257 to 673 s each on 16 vCPUs (AMD EPYC, Intel Xeon).", "melt and quench of the insulator on the channel with PET-MAD, 10 runs (243 atoms): 909 to 1,371 s each on 16 vCPUs (AMD EPYC, Intel Xeon).", "r²SCAN relaxation of the stack in our DFT code, 10 runs (243 atoms): 251 to 944 s each on 16 vCPUs (AMD EPYC, Intel Xeon)."]}